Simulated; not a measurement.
{"formula": "Rb2K3OsO6", "space_group": "C2/m", "property": "effective masses", "method": {"name": "r²SCAN without spin–orbit coupling or phonons, as the bare bands' conductivity masses, averaged over each edge's carriers at 300 K", "program": "The DFT code and BoltzTraP2 26.3.1"}, "notes": ["A carrier's mass is the harmonic mean over directions.", "The distance to the next band is the least at one k-point, among the states within 0.1 eV of the edge.", "Spin–orbit coupling on its heavy atoms can change the masses markedly.", "The moments are held in their order, which a real crystal may have lost at 300 K. Another order, even of nearly the same energy, can halve or double a heavy mass.", "Values are capped at 50 mₑ. A heavier mass is only rough, and the interpolation's noise can make it far too light.", "The remaining notes are on the crystal's structure and ground state.", "The magnetic orders were compared without spin–orbit coupling, which is strong on Os, and can change which is lowest.", "r²SCAN can choose the wrong magnetic order, or give one to a crystal that really has none."], "caution": "Some of these results are doubtful; see the notes after them.", "structure": {"cell": {"a": 6.572, "b": 11.328, "c": 6.14, "beta": 111.2}, "sites": [["Rb", "4g", 0, 0.1669, 0], ["K", "2c", 0, 0, 0.5], ["K", "4h", 0, 0.3381, 0.5], ["Os", "2b", 0, 0.5, 0], ["O", "4i", 0.3292, 0, 0.1847], ["O", "8j", 0.1842, 0.3797, 0.1982]], "relaxed_in": "r²SCAN", "starting_structure": "a calculated one from the Alexandria database"}, "values": {"electron_mass_mₑ": 6.4, "electron_masses_by_direction_mₑ": {"at 4° from a": 3.0, "at 4° from the normal to the ab plane": 10, "along b": 29}, "electron_density_of_states_mass_mₑ": 7.9, "effective_density_of_conduction_states_at_300_K_per_cm3": 5.6e+20, "distance_to_the_next_conduction_band_of_its_spin_eV": 0.01, "hole_mass_mₑ": 16, "hole_masses_by_direction_mₑ": {"along b": 11, "at 15° from the normal to the bc plane": 13, "at 15° from c": "over 50"}, "hole_density_of_states_mass_mₑ": 15, "effective_density_of_valence_states_at_300_K_per_cm3": 1.5e+21, "distance_to_the_next_valence_band_of_its_spin_eV": 1.31}, "ground_state": {"method": "r²SCAN", "program": "dft", "energy_above_hull_meV_per_atom": 12, "magnetic_order": "antiferromagnetic"}, "notes_on_the_results": {"notes": ["Holes: 11.1 mₑ along b, 12.9 at 15° from the normal to the bc plane and 59 at 15° from c, with a harmonic mean of 16.2. Their density-of-states mass, with all bands and valleys, is 15.1 mₑ. At the edge's own wavevector, the next band of its spin lies 1.42 eV lower. Among the states within 0.1 eV of the edge, that vertical distance falls to about 1.31 eV.", "The gap of these bands, 0.23 eV, is well under HSE06's, 1.44, but HSE06 can overstate the gaps of such compounds, so either may be the nearer.", "The real crystal may be a metal, without these band edges.", "The magnetic cell is twice as large as the crystal's primitive cell. That folds the bands, so the next band can be the same one, brought from another wavevector.", "The remaining notes are on the crystal's structure and ground state.", "Without a U, the gap in r²SCAN of a compound with moments on an open d shell can be several times too narrow."], "on_the_method": {"known_error": "We have no test on magnets or on bands as narrow as its electrons' and holes', whose masses depend strongly on the functional, and whose real carriers often hop as small polarons."}}, "run_times": {"this_property": ["r²SCAN single point with band energies, 6 runs (24 atoms, 256 k-points, spin-polarised): from 67 s (bands at 42 k-points) to 2.8 min (bands at 272 k-points) on 16 vCPUs (Intel Xeon), summing to 11 min.", "BoltzTraP2, band interpolation and Boltzmann transport (24 atoms, 10 bands, 292 irreducible k-points): 5 s on 4 vCPUs (Intel Xeon).", "Together these used 3.0 vCPU-hours."]}}